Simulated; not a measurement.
{"formula": "La2B4O9", "space_group": "P-1", "property": "lattice thermal conductivity", "of": {"temperature_K": 300}, "method": {"name": "the phonons' Boltzmann equation with three-phonon, four-phonon and isotope scattering, and wave-like tunnelling between branches, on forces from r²SCAN", "program": "The DFT code, phono3py 4.13 and FourPhonon 1.3, with our own scripts for the force constants", "known_error": "In our test of r²SCAN near 300 K on 44 crystals that are bonded in three dimensions, it lay typically 13% above single crystals' measured values and 50% above polycrystals', and one in ten was off by a factor of 2."}, "notes": ["The crystal is taken as perfectly ordered, and any mixing of its elements on one kind of site, as in a solid solution, would usually lower the conductivity, and greatly if their masses differ widely.", "The conductivity is a mean over directions, for the perfect lattice as it is at 0 K, whether or not that survives to this temperature.", "The force constants were fitted to the forces in 142 randomly displaced supercells, with Born charges found by perturbation theory with r²SCAN.", "The strongest bonds set the cubic forces' share, which says little of a loosely held atom.", "The carriers' medians are weighted by the heat that each mode carries, and that of the free path needn't be the product of the other two. These medians follow whichever modes still carry the heat, so more scattering can raise them.", "Branches are counted from the lowest at each wavevector.", "The phonons' mesh has 175 wavevectors, and a listed mode's share of the heat is that of all its equivalent wavevectors together. The modes nearest Γ also stand for the longer waves that the mesh misses, so their shares, and those of the lowest frequencies, depend on the mesh.", "Tunnelling between branches is in the conductivity, and is left out of the shares of the heat and of the medians.", "An element's sites are numbered in the order in which the structure lists them.", "Wavevectors q are in the reciprocal axes of the conventional cell.", "The remaining notes are on the crystal's structure and ground state.", "The gap in r²SCAN is typically 20 to 30% too narrow, by our tests."], "structure": {"cell": {"a": 6.348, "b": 6.722, "c": 7.707, "alpha": 101.7, "beta": 96.57, "gamma": 102.61}, "sites": [["La", "2i", 0.0414, 0.0936, 0.2811], ["La", "2i", 0.3853, 0.679, 0.3565], ["B", "2i", 0.1291, 0.3574, 0.6579], ["B", "2i", 0.1632, 0.6689, 0.9239], ["B", "2i", 0.2233, 0.3352, 0.9804], ["B", "2i", 0.4928, 0.1568, 0.1824], ["O", "2i", 0.008, 0.7734, 0.0132], ["O", "2i", 0.0485, 0.5327, 0.7508], ["O", "2i", 0.0676, 0.8102, 0.4337], ["O", "2i", 0.257, 0.2675, 0.7957], ["O", "2i", 0.2688, 0.5605, 0.0341], ["O", "2i", 0.2764, 0.4061, 0.5319], ["O", "2i", 0.3181, 0.8494, 0.8849], ["O", "2i", 0.353, 0.2763, 0.1308], ["O", "2i", 0.4389, 0.0586, 0.3161]], "relaxed_in": "r²SCAN", "starting_structure": "a calculated one from the Materials Project"}, "values": {"conductivity_W_per_m_K": 5.6, "conductivity_by_axis_W_per_m_K": {"a": 6.5, "b": 5.2, "c": 5.7}, "principal_conductivities_W_per_m_K": [4.4, 5.8, 6.7], "isotopically_pure_conductivity_W_per_m_K": 5.6, "conductivity_in_100_nm_grains_W_per_m_K": 3.5, "conductivity_by_axis_within_one_100_nm_grain_W_per_m_K": {"a": 3.9, "b": 3.2, "c": 3.5}, "frequency_below_which_heat_is_carried_in_100_nm_grains_cm-1": {"50%": 75, "90%": 249}, "percent_of_heat_by_the_lowest_three_branches_in_100_nm_grains": 71, "lattice_thermal_diffusivity_mm2_per_s": 2.4, "isochoric_heat_capacity_MJ_per_m3_K": 2.35, "heat_carriers": {"median_free_path_nm": 63, "median_speed_km_per_s": 3.6, "median_lifetime_ps": 14, "percent_of_heat_capacity_that_carries_half_the_heat": 0.45}, "frequency_below_which_heat_is_carried_cm-1": {"50%": 63, "90%": 161}, "percent_of_heat_by_frequency_cm-1": {"0 to 50": 30, "50 to 100": 53, "100 to 150": 7, "150 to 200": 3, "200 to 250": 1, "250 to 300": 1, "over 300": 5}, "percent_of_heat_by_branch": {"1": 29, "2": 29, "3": 25, "4": 1, "5": 1, "6": 1, "7 to 90": 15}, "modes_that_carry_the_most_heat": [{"branch": 3, "at": "q = (1/7, 0, 0)", "equivalent_wavevectors": 2, "frequency_cm-1": 55, "speed_km_per_s": 7.0, "lifetime_ps": 29, "percent_of_heat": 5.9}, {"branch": 2, "at": "q = (1/7, 0, 0)", "equivalent_wavevectors": 2, "frequency_cm-1": 33, "speed_km_per_s": 4.4, "lifetime_ps": 58, "percent_of_heat": 4.8}, {"branch": 3, "at": "q = (0, 0, 1/5)", "equivalent_wavevectors": 2, "frequency_cm-1": 63, "speed_km_per_s": 6.6, "lifetime_ps": 14, "percent_of_heat": 3.2}, {"branch": 3, "at": "q = (1/7, 0, −1/5)", "equivalent_wavevectors": 2, "frequency_cm-1": 80, "speed_km_per_s": 6.6, "lifetime_ps": 15, "percent_of_heat": 3.1}, {"branch": 1, "at": "q = (0, 1/5, 0)", "equivalent_wavevectors": 2, "frequency_cm-1": 37, "speed_km_per_s": 3.6, "lifetime_ps": 39, "percent_of_heat": 3.1}, {"branch": 2, "at": "q = (0, 0, 1/5)", "equivalent_wavevectors": 2, "frequency_cm-1": 35, "speed_km_per_s": 3.9, "lifetime_ps": 36, "percent_of_heat": 2.8}, {"branch": 3, "at": "q = (0, 1/5, 0)", "equivalent_wavevectors": 2, "frequency_cm-1": 65, "speed_km_per_s": 5.8, "lifetime_ps": 14, "percent_of_heat": 2.7}, {"branch": 1, "at": "q = (0, 0, 1/5)", "equivalent_wavevectors": 2, "frequency_cm-1": 33, "speed_km_per_s": 4.2, "lifetime_ps": 29, "percent_of_heat": 2.6}], "heat_capacity_weighted_anharmonic_linewidth_percent_of_frequency": 1.3, "cubic_forces_at_classical_thermal_displacements_percent_of_harmonic": 12, "four_phonon_percent_of_heat_carrying_phonons_scattering": 3, "tunnelling_percent_of_conductivity": 6}, "ground_state": {"method": "r²SCAN", "program": "dft", "energy_above_hull_meV_per_atom": 5, "magnetic_order": "none"}, "notes_on_the_results": {"notes": ["The direction of the lowest principal value lies 33° from the normal to a and c.", "The conductivity would be 3% higher without four-phonon scattering, and unchanged in the relaxation-time approximation.", "Our own correction for the longest sound waves, which phono3py's mesh samples poorly, gives 21% of the conductivity.", "The grains' walls are taken to scatter every phonon. The conductivity in grains includes 0.32 W/(m K) of tunnelling, which was calculated again with the walls' scattering added to the modes' widths. The values by axis within one grain include tunnelling.", "Tunnelling isn't calculated again for the mean values without four-phonon scattering and with one isotope of each element, but is held at 0.32 W/(m K).", "By the fitted force constants, the lowest optical mode at Γ is 103 cm⁻¹, with 96% of its kinetic energy on La (79% on La2 and 17% on La1); and the lowest mode of the waves that double the cell, at q = (0, 0, 1/2), is 73 cm⁻¹, with 83% of its kinetic energy on La (51% on La2 and 32% on La1) and 14% on O. A mode can be low because its atoms are heavy, so these shares needn't show which atom is held most loosely.", "A separate calculation of its harmonic spectrum, by frozen waves, found no imaginary mode at its own wavevectors."]}, "run_times": {"this_property": ["Drawing of randomly displaced supercells: 9 s on 4 vCPUs (AMD EPYC).", "r²SCAN single point, 146 runs: from 5 s (90 atoms, 4 k-points) to 48 s (150 atoms, 4 k-points) on 16 vCPUs, summing to 39 min.", "r²SCAN DFPT permittivity and Born charges with their ground state (30 atoms, 36 k-points, further k-points of its own for the field's response): 21 s on 16 vCPUs (Intel Xeon).", "phono3py and FourPhonon, phonon Boltzmann transport with three-phonon scattering and randomly sampled four-phonon processes, after a fit of force constants to given forces (30 atoms, 175 three-phonon q-points): 27 min on 32 vCPUs (Intel Xeon).", "Together these used 25 vCPU-hours."]}}